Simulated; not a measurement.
{"formula": "CdZnTe2", "space_group": "R3m", "property": "point defect", "of": {"defect": "Te on Cd's site"}, "method": {"name": "HSE06 supercell at one k-point, with the atoms held where r²SCAN+rVV10 left them after a search in PBEsol, and corrected for its size", "program": "VASP 6.6.1, with our DFT code for the band gap and the permittivities, and pydefect 0.10.1 for the correction", "known_error": "This sort of defect wasn't checked systematically, but donors' levels deeper than 0.1 eV were 0.3 eV from measured ones on average, and anion vacancies' 0.5 eV."}, "notes": ["Charges from +4 to −2 were calculated, in a supercell of 48 atoms whose images lie 11.8 Å apart. There, at one mean-value k-point, away from Γ, VASP relaxed 29 defect structures with PBEsol, and then, with r²SCAN+rVV10, the best at each charge that the defect held. A relaxation stops, often at its first step in the second functional, once it is predicted to gain under 4 meV more in the first or 8 meV in the second, and that gain is counted. One that runs out of steps may have up to 50 meV left. The size correction (after Kumagai and Oba) uses a static permittivity of 10.5 to 10.7 by axis.", "The remaining notes are on the crystal's structure and ground state.", "The gap in r²SCAN+rVV10 is typically 20 to 30% too narrow, by our tests.", "With spin–orbit coupling a gap in r²SCAN+rVV10 is usually too narrow, so it needn't be nearer the real one than the gap without."], "caution": "Some of these results are doubtful; see the notes after them.", "structure": {"cell": {"a": 4.446, "c": 21.933}, "sites": [["Cd", "3a", 0, 0, 0], ["Zn", "3a", 0, 0, 0.4977], ["Te", "3a", 0, 0, 0.128], ["Te", "3a", 0, 0, 0.6176]], "relaxed_in": "r²SCAN+rVV10", "starting_structure": "a calculated one from the Alexandria database"}, "values": {"host_band_gap_eV": 1.69, "stable_charges": [2, 1, 0, -2], "further_charges_may_be_stable": true, "transition_levels": [{"charges": "+2/+1", "above_valence_band_eV": 0.19, "below_conduction_band_eV": 1.5}, {"charges": "+1/0", "above_valence_band_eV": 0.5, "below_conduction_band_eV": 1.19}, {"charges": "0/-2", "above_valence_band_eV": 1.27, "below_conduction_band_eV": 0.42}]}, "ground_state": {"method": "r²SCAN+rVV10", "program": "our DFT code", "energy_above_hull_meV_per_atom": 21, "magnetic_order": "none"}, "notes_on_the_results": {"notes": ["VASP then ran HSE06 on five of the defect's structures and on the perfect cell, with the atoms held. Those are the states that were stable in r²SCAN or might become so, and the hybrid hasn't tested any other charge. The valence-band top is the perfect cell's highest level, moved by r²SCAN's step from its k-point to the true top, and the gap of 1.7 eV is HSE06's by our DFT code. These values leave out spin–orbit coupling, which narrows the ground state's gap by 0.27 eV.", "As the Fermi level rises through the gap, the defect's charge goes from +2 to +1, then 0, then −2. (+2/+1) lies 0.19 eV above the valence-band top and 1.50 eV below the conduction-band bottom. (+1/0) lies 0.50 eV above the valence-band top and 1.19 eV below the conduction-band bottom. (0/−2) lies 1.27 eV above the valence-band top and 0.42 eV below the conduction-band bottom. It takes more than one electron at once, but there the charge −1 lies 0.01 eV higher, so near that a negative U isn't shown.", "Counting from the valence-band top, the study from r²SCAN+rVV10's energies, in the same gap, has (+2/+1) at 0.14 eV; (+1/0) at 0.55 eV; (0/−1) at 1.11 eV; (−1/−2) at 1.23 eV.", "At a charge of +2, it has 4 Te at 2.89 to 3.11 Å, where Cd had 4 Te at 2.79 Å. At a charge of +1, with one unpaired electron and 84% of the atoms' spin on two Te, it has 4 Te at 2.88 to 3.30 Å, where Cd had 4 Te at 2.79 Å, and lies 0.7 Å off the site. At a charge of 0, it has 3 Te at 2.87 to 2.91 Å, where Cd had 4 Te at 2.79 Å (of which 1 Te is now 3.82 Å away), and lies 1.1 Å off the site. At a charge of −2, it has 2 Zn at 2.69 to 2.75 Å and 1 Te at 2.77 Å, where Cd had 4 Te at 2.79 Å (of which 3 Te are now 3.32 to 3.88 Å away), and lies 2.0 Å off the site, and one Te atom has moved 1.4 Å away from the defect's site, and two Te have formed a bond of 3.26 Å.", "That near the valence-band top, and at so high a charge, (+2/+1) may not lie in the gap at all, given the error of the correction for the cell's size.", "At a charge of −2 it has moved so far that it is really an interstitial beside a vacancy. Only the nearest neighbours are listed, so longer bonds may be left out.", "The remaining notes are on the crystal's structure and ground state.", "Another structure of this formula, one from the Materials Project in space group I-42d, lies 18 meV per atom below the crystal."]}, "run_times": {"this_property": ["Our DFT code, r²SCAN single point, 2 runs (4 atoms): 6 s (108 k-points) and 7 s (338 k-points) on 4 vCPUs (AMD EPYC).", "Our DFT code, r²SCAN single point with band energies, 3 runs (4 atoms): from 4 s (108 k-points, bands at 3 k-points) to 15 s (196 k-points, bands at 4 k-points) on 4 vCPUs (AMD EPYC), summing to 27 s.", "Our DFT code, HSE06 single point (4 atoms, 108 k-points): 17 s on 16 vCPUs (AMD EPYC).", "Our DFT code, r²SCAN DFPT Γ-point phonons, permittivity and Born charges with their ground state (4 atoms, 196 k-points, 784-point k-mesh for the density and further k-points of its own for the field's response): 33 s on 16 vCPUs (AMD EPYC).", "pydefect, finite-size charge corrections, 31 runs: 2 to 4 s each on 4 vCPUs (AMD EPYC), summing to 94 s.", "Its runs, timed or not, include those on the perfect crystal, and the semilocal search for the defect's structures."]}}